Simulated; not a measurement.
{"formula": "ZrPdPt2", "space_group": "P4/mmm", "property": "electric field gradients and quadrupole couplings", "method": {"name": "r²SCAN", "program": "our DFT code", "known_error": "These runs use's own PAW data, which differ from the ground state's."}, "notes": ["The gradients are for atoms at rest. Vzz is the tensor's principal value of largest size. A coupling is the size of eQVzz/h, for the isotope's tabulated quadrupole moment Q (Stone, IAEA, INDC(NDS)-0833, 2021).", "Spin–orbit coupling is left out, which can move the gradients at and beside Pt. In our tests it moved some heavy elements' by next to nothing, and Bi's in Bi₂Se₃ by over half.", "We haven't compared a gradient at Pt with measurement, so the known error doesn't cover it."], "caution": "Some of these results are doubtful; see the notes after them.", "structure": {"cell": {"a": 4.027, "c": 3.987}, "sites": [["Zr", "1a", 0, 0, 0], ["Pd", "1c", 0.5, 0.5, 0], ["Pt", "2e", 0, 0.5, 0.5]], "relaxed_in": "r²SCAN", "starting_structure": "a calculated one from the Open Quantum Materials Database"}, "values": {"sites": {"Zr": {"Vzz_1e21_V_per_m2": -2.11, "asymmetry": 0.0, "isotope": "91Zr", "quadrupole_coupling_size_MHz": 8.97, "highest_NQR_line_MHz": 2.69}, "Pd": {"Vzz_1e21_V_per_m2": -6.7, "asymmetry": 0.0, "isotope": "105Pd", "quadrupole_coupling_size_MHz": 107, "highest_NQR_line_MHz": 32.1}, "Pt": {"Vzz_1e21_V_per_m2": -12.6, "asymmetry": 0.64, "Vzz_axis": "at right angles to c"}}}, "ground_state": {"method": "r²SCAN", "program": "our DFT code", "energy_above_hull_meV_per_atom": 0, "magnetic_order": "none"}, "notes_on_the_results": {"notes": ["By Löwdin's projections in our DFT code, Pt's d orbitals hold 8.99 electrons, and dxy + dx²−y² − (dxz + dyz)/2 − dz² is −0.04, with z along the axis of Vzz. These counts move charge from anions to cations, so they compare only between sites with like neighbours, and to about 0.03 electron. A positive imbalance makes Vzz more positive, but uneven p orbitals, which aren't counted, often outweigh it.", "The gradient at Pd and Pt is what is left of large parts that cancel. In our repeats of gradients over 0.3 × 10²¹ V/m² that passed our other checks, our DFT code's and VASP's sizes differed by over a quarter at 3 of 36 sites of Pd.", "At Zr and Pd, a coarser mesh of k-points may change the gradient by up to a quarter, or by 0.04 × 10²¹ V/m² where it is small."]}, "run_times": {"this_property": ["Our DFT code, r²SCAN single point with electric field gradients (4 atoms, 15,200 k-points): 66 s on 4 vCPUs (Intel Xeon).", "Our DFT code, r²SCAN single point with electric field gradients on a coarser k-mesh as a check (4 atoms, 6,000 k-points): 33 s on 4 vCPUs (Intel Xeon).", "Our DFT code, r²SCAN single point (4 atoms, 3,168 k-points): 21 s on 4 vCPUs (AMD EPYC).", "Together these used 8.0 vCPU-minutes."]}}